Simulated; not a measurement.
{"series": "Crystals of M(C15H26NSi)(C4H14NSi2)2 (C15H26NSi is Cc1c(C)c(C)[c-]([Si](C)(C)N2CCCC2)c1C; C4H14NSi2 is C[SiH](C)[N-][SiH](C)C)", "what_changes": "the metal M, or the crystal's form", "about": "These values are gathered from the members' own records, and the series may have further members that aren't given here. A pair of members is compared in the methods that have both. The methods disagree on it if two put it in opposite orders, each by more than any stated margin, and it's otherwise too close to tell if one is within that margin. Signs are counted likewise. A percentage is null where the mean size is within the margin. Agreement between methods doesn't show that they're right.", "quantities": [{"quantity": "the static energy of sublimation, in kJ/mol", "methods_and_checks": ["Plane-wave PAW DFT in VASP 6.6.1, at 520 eV, without spin–orbit coupling. rev-vdW-DF2 relaxed the crystal, with its cell and in its starting symmetry unless a mode at Γ proved clearly unstable, and the free molecule. r²SCAN-D4, r²SCAN+rVV10 and, in all but the dearest crystals, PBE0-D4 are single points on those structures. The compound is taken to stay this crystal and to evaporate whole: melting, other crystal forms, the loss of a ligand and decomposition weren't calculated, so a value doesn't show that it can be sublimed. In a check against measurements, rev-vdW-DF2 met our marks for enthalpies and temperatures, but missed our mark for changes between like compounds. They're mostly halides, carbonyls, cyclopentadienyls and β-diketonates, with no amide or alkoxide. Some vibrations, single points and gases' shapes were redone after its first scores. On 69 measured crystals the enthalpy's mean error was 13% in rev-vdW-DF2, 13% in r²SCAN-D4, 19% in r²SCAN+rVV10 and 11% in PBE0-D4, with biases of +8%, +3%, +17% and +3%. Part of that is the measurements', as two of one compound differ by 13% on average, in the 39 that have several. In rev-vdW-DF2 the change between 92 like pairs was off by 14 kJ/mol (81% of its mean size), with the right sign in 40 of the 53 changes of 10 kJ/mol or more. On 29, the kelvins at which a measured pressure is reached were off by 8%, 12%, 8% and 12%, in that order of methods, and the pressures by a mean 1.0, 1.6, 1.0 and 1.7 powers of ten. For the 16 metal-organics, hypothetical packings included, log10 of the calculated pressure over the measured one averaged +1.2, +1.9, +0.1 and +2.4, and 9 M(acac)3's entropies of sublimation were 12 to 20% too high, which r²SCAN+rVV10's high enthalpies offset. Hypothetical packings were off by 24% in 25 enthalpies and 15% in 6 temperatures, in rev-vdW-DF2. The worst temperature, ZrBr4's, was off by -44%."], "members": [{"member": "Y(C15H26NSi)(C4H14NSi2)2 in P2_1/c, COD 7053073", "rev-vdW-DF2": 167.8, "r²SCAN-D4": 146.6, "r²SCAN+rVV10": 169.7, "PBE0-D4": 144.3}, {"member": "Lu(C15H26NSi)(C4H14NSi2)2 in P2_1/c, COD 7053074", "rev-vdW-DF2": 167.1, "r²SCAN-D4": 145.0, "r²SCAN+rVV10": 168.6, "PBE0-D4": 142.7}], "agreement": {"margin": 2.0, "all methods": {"on_each_member's_sign": {"agree": 2, "disagree": 0}, "on_each_pair's_order": {"agree": 0, "disagree": 0, "too_close_to_tell": 1}}, "r²SCAN-D4 against rev-vdW-DF2": {"on_each_member's_sign": {"agree": 2, "disagree": 0}, "on_each_pair's_order": {"agree": 0, "disagree": 0, "too_close_to_tell": 1}, "mean_difference": -21.7, "mean_absolute_difference_as_percent_of_the_mean_size": 12.9, "mean_absolute_difference_in_changes_between_members_as_percent_of_their_mean_size": null}, "r²SCAN+rVV10 against rev-vdW-DF2": {"on_each_member's_sign": {"agree": 2, "disagree": 0}, "on_each_pair's_order": {"agree": 0, "disagree": 0, "too_close_to_tell": 1}, "mean_difference": 1.7, "mean_absolute_difference_as_percent_of_the_mean_size": 1.0, "mean_absolute_difference_in_changes_between_members_as_percent_of_their_mean_size": null}, "PBE0-D4 against rev-vdW-DF2": {"on_each_member's_sign": {"agree": 2, "disagree": 0}, "on_each_pair's_order": {"agree": 0, "disagree": 0, "too_close_to_tell": 1}, "mean_difference": -24.0, "mean_absolute_difference_as_percent_of_the_mean_size": 14.3, "mean_absolute_difference_in_changes_between_members_as_percent_of_their_mean_size": null}}}]}